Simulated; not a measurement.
{"material": "Cmcm BaPd(010) on Fm-3m LaMg₃(111)", "family": "joints between two conductors", "design": {"substrate": "LaMg3", "film": "BaPd", "fit": 1}, "method": "One abrupt interface between two stoichiometric slabs in vacuum, at 0 K, with the film strained to the substrate. Indices are on the axes of each space group's standard setting. Each crystal was relaxed beforehand in r²SCAN+rVV10 in VASP. The learned potential PET-MAD ranked its faces and endings, and with D3 chose the arrangement, and but for magnetic metals and some other magnets set the film's thinning and inner displacements and each slab's far face, which DFT holds as they are. r²SCAN+rVV10 in our DFT code (PAW, 480 eV, dipole correction) relaxed up to 6 Å on each side of the interface, and the same atoms of each slab alone, for up to three pairs of endings. The values are those of the pair with the highest work of separation less the cost of its two cuts, which is the potential's less what the bare slabs gain in DFT.", "check_against_measurements": {"summary": "The works were compared with published values for 30 pairs. The 6 pairs of solid elements, whose values rest on estimated surface energies, were 0.27 J/m² off (root mean square), but the 24 of a metal on a carbide, nitride or boride, mostly measured as liquid drops and then raised by 28% (the median by which the solid metals' calculated surface energies exceed their liquids' measured surface tensions), were 1.3 J/m² too high on average, and their differences hardly beat predicting none (1.15 against 1.26 J/m²). The work functions of 41 faces, nearly all of elements, were 0.31 eV off, and 0.11 eV too low on average. Works between other compounds, and the distance, are unchecked. About a fifth of the library was added after this comparison: most of its magnets, ordered alloys and semimetals, every crystal of over 24 atoms, and those with Pr, Nd or a noble gas.", "properties": {"work of separation": {"bar": "missed, with an error in a change of 1.18 J/m², against a bar of 0.45 and 1.44 for predicting no change", "least_change_taken_as_resolved": "1.45 J/m²"}, "contact potential": {"bar": "missed, with an error in a change of 0.41 eV, against a bar of 0.30 and 0.82 for predicting no change", "least_change_taken_as_resolved": "0.45 eV"}}}, "warnings": ["Nothing tests how far the two crystals would react in time, or whether this interface could be grown. Other faces, endings or oxygen contents can give very different values."], "caution": "Some of these results are doubtful; see the notes after them.", "substrate": {"formula": "LaMg3", "space_group": "Fm-3m", "lattice_lengths_A": [7.47, 7.47, 7.47], "face": "(111)", "cells_in_the_ending": 1, "outer_planes_before_relaxing": "La, Mg at 1.1 Å, Mg at 2.2 Å", "on_the_relaxed_bare_face": "each element's outermost atom lies at a depth of 0.0 Å for La and 1.1 Å for Mg", "bare_work_function_eV": 2.41}, "film": {"formula": "BaPd", "space_group": "Cmcm", "lattice_lengths_A": [4.395, 11.812, 4.611], "face": "(010)", "cells_in_the_ending": 1, "outer_planes_before_relaxing": "Ba, Pd at 0.8 Å, Pd at 2.5 Å", "on_the_relaxed_bare_face": "each element's outermost atom lies at a depth of 0.0 Å for Ba and 1.0 Å for Pd", "note": "The lattice lengths are the unstrained crystal's, and the bare levels the strained film's.", "bare_work_function_eV": 2.16}, "fit": "6 cells of BaPd(010) on 5 of LaMg₃(111), with [001] along [1-21], in 120.8 Å² and 108 atoms; the film is strained by +0.1% and −0.8% in the plane and +0.6% along its normal", "values": {"work_of_separation_J_per_m2": 1.18, "shortest_distance_across_A": 2.64, "contact_potential_eV": -0.25}, "standard_errors": {"work_of_separation_J_per_m2": 0.05, "contact_potential_eV": 0.66, "shortest_distance_across_A": 0.03}, "definitions": {"work_of_separation_J_per_m2": "The energy to part the interface into two relaxed slabs, with the film still strained.", "shortest_distance_across_A": "The shortest distance between an atom of the substrate and one of the film.", "contact_potential_eV": "The film's work function less the substrate's, on the bare faces that join.", "standard_errors": "Rough allowances for tied endings, a field in a slab, charge in r²SCAN's bands or a semimetal's gap on the k-mesh. They aren't statistical, and leave out the method's own error."}, "search": ["the learned potential PET-MAD, with D3's dispersion, relaxed 30 placings of 3 pairs of endings, and has a work of separation of 1.15 J/m² for this one", "LaMg₃ ends, before relaxing and in one cell of its face, in La, Mg at 1.1 Å, Mg at 2.2 Å", "BaPd ends, before relaxing and in one cell of its face, in Ba, Pd at 0.8 Å, Pd at 2.5 Å"], "other_endings": ["in the same DFT with LaMg₃ ending in Mg, Mg at 1.1 Å, Mg at 2.2 Å, which ranks 0.06 J/m² behind: contact potential −0.66 eV and work of separation 1.12 J/m², with a bare work function of 2.82 eV for LaMg₃ and Pd–Mg nearest across (its joined cell's furthest atom, of Mg, moved 1.00 Å)", "in the same DFT with LaMg₃ ending in Mg, La at 1.1 Å, Mg at 2.2 Å, which ranks 0.12 J/m² behind: contact potential −1.57 eV and work of separation 1.09 J/m², with a bare work function of 3.73 eV for LaMg₃ and Pd–Mg nearest across (its joined cell's furthest atom, of Pd, moved 0.89 Å; less sure, for the start of a reaction or of mixing)", "another pair of endings ties with the first, in this ranking or in the potential's alone, so its values could have come first"], "bonding": "shortest distance across 2.64 Å (Pd–Mg, the film's atom first); contacts within 1.17 times their covalent radii and 0.7 Å of both atoms' shortest: Pd–Mg 1.7 per nm² at 2.64–2.74 Å, Pd–La 5.8 per nm² at 2.97–3.18 Å, Ba–La 5.0 per nm² at 3.48–3.65 Å, Ba–Mg 3.3 per nm² at 3.84–3.85 Å", "structure": {"cell_A": [[0.0, 9.148, 0.0], [-13.204, -4.574, 0.0], [0.0, 0.0, 38.4]], "symbols": "Mg Mg Mg La Mg Mg Mg La Mg Mg Mg La Mg Mg Mg La Mg Mg Mg La Mg Mg Mg La Mg Mg Mg La Mg Mg Mg La Mg Mg Mg La Mg Mg Mg La Mg Mg Mg La Mg Mg Mg La Mg Mg Mg La Mg Mg Mg La Mg Mg Mg La Ba Pd Pd Ba Ba Pd Pd Ba Ba Pd Pd Ba Ba Pd Pd Ba Ba Pd Pd Ba Ba Pd Pd Ba Ba Pd Pd Ba Ba Pd Pd Ba Ba Pd Pd Ba Ba Pd Pd Ba Ba Pd Pd Ba Ba Pd Pd Ba", "substrate_atoms": 60, "positions_from_the_learned_potential_A": [[-7.92, 1.53, 7.6], [-10.56, 3.05, 8.85], [-10.56, 0.0, 9.13], [-7.92, 1.53, 10.68], [-10.56, 3.05, 11.88], [-10.56, 0.0, 12.86], [-7.92, 1.52, 13.94], [-10.56, 3.03, 15.18], [-10.57, -0.08, 16.09], [-7.95, 1.53, 17.21], [-10.16, 3.63, 18.65], [-10.51, 0.18, 19.29], [-2.64, 1.53, 7.6], [-5.28, 3.05, 8.85], [-5.28, 0.0, 9.13], [-2.64, 1.53, 10.68], [-5.28, 3.05, 11.88], [-5.28, 0.0, 12.86], [-2.64, 1.52, 13.94], [-5.32, 3.07, 15.02], [-5.23, 0.01, 16.21], [-2.46, 1.52, 17.06], [-5.01, 2.48, 18.12], [-6.08, -0.38, 19.49], [-5.28, 6.1, 7.6], [-7.92, -1.52, 8.85], [-7.92, 4.58, 9.13], [-5.28, 6.11, 10.68], [-7.92, -1.52, 11.88], [-7.92, 4.57, 12.86], [-5.28, 6.1, 13.94], [-7.89, -1.52, 15.04], [-7.93, 4.58, 16.32], [-5.23, 6.07, 17.07], [-8.33, -2.05, 18.14], [-6.79, 4.54, 19.61], [-10.56, -3.04, 7.6], [-13.2, -1.52, 8.85], [-13.2, -4.57, 9.13], [-10.56, -3.04, 10.68], [-13.2, -1.52, 11.88], [0.0, 0.0, 12.86], [-10.56, -3.05, 13.94], [-0.02, 3.06, 15.0], [-0.02, 9.14, 16.08], [-10.81, -3.03, 17.0], [-13.13, -1.45, 18.19], [-0.17, -0.03, 19.34], [-13.2, 1.53, 7.6], [-2.64, 7.63, 8.85], [-2.64, 4.58, 9.13], [-13.2, 1.53, 10.68], [-2.64, 7.63, 11.88], [-2.64, 4.57, 12.86], [0.0, 6.1, 13.94], [-2.63, 7.6, 15.05], [-2.64, 4.53, 16.09], [-0.04, 6.15, 17.24], [-2.97, 7.76, 18.33], [-2.61, 4.52, 19.28], [-10.66, 4.43, 30.8], [-8.46, -2.43, 29.82], [-8.45, 4.43, 28.3], [-10.66, -2.43, 27.46], [-8.5, 4.4, 24.87], [-10.68, -2.25, 24.25], [-10.94, 3.98, 21.23], [-12.81, -2.29, 21.77], [-10.66, -0.14, 30.8], [-8.46, 2.15, 29.82], [-8.45, -0.14, 28.3], [-10.66, 2.14, 27.46], [-8.43, -0.11, 24.87], [-10.67, 2.28, 23.82], [-10.64, -0.07, 22.28], [-13.07, 1.83, 21.49], [-1.85, -0.14, 30.8], [-12.86, -2.43, 29.82], [-12.85, 4.43, 28.3], [-1.86, 2.14, 27.46], [-12.76, 4.4, 24.74], [-1.84, 2.11, 24.09], [-1.58, -0.18, 22.28], [-3.92, 1.92, 21.59], [-1.85, 4.43, 30.8], [-12.86, 2.15, 29.82], [-12.85, -0.14, 28.3], [-1.86, 6.72, 27.46], [-12.89, -0.08, 24.92], [-1.85, 6.71, 24.1], [-2.04, 4.35, 22.34], [-4.0, 6.76, 21.77], [-6.25, -0.14, 30.8], [-4.06, 2.15, 29.82], [-4.05, -0.14, 28.3], [-6.26, 2.14, 27.46], [-4.02, -0.16, 24.89], [-6.22, 2.1, 24.0], [-6.29, -0.27, 22.34], [-8.4, 2.07, 21.65], [-6.25, 4.43, 30.8], [-4.06, 6.72, 29.82], [-4.05, 4.43, 28.3], [-6.26, 6.72, 27.46], [-4.11, 4.39, 24.86], [-6.33, 6.67, 24.05], [-6.29, 4.41, 22.35], [-8.82, -2.61, 21.73]], "relaxed_positions_A": [[-7.92, 1.53, 7.6], [-10.56, 3.05, 8.85], [-10.56, 0.0, 9.13], [-7.92, 1.53, 10.68], [-10.56, 3.05, 11.88], [-10.56, 0.0, 12.86], [-7.92, 1.52, 13.94], [-10.57, 3.03, 15.1], [-10.58, -0.03, 16.21], [-7.96, 1.53, 17.28], [-10.57, 3.13, 18.45], [-10.58, -0.15, 19.48], [-2.64, 1.53, 7.6], [-5.28, 3.05, 8.85], [-5.28, 0.0, 9.13], [-2.64, 1.53, 10.68], [-5.28, 3.05, 11.88], [-5.28, 0.0, 12.86], [-2.64, 1.52, 13.94], [-5.3, 3.06, 15.07], [-5.28, 0.0, 16.26], [-2.61, 1.5, 17.22], [-5.06, 2.97, 18.27], [-5.73, -0.07, 19.52], [-5.28, 6.1, 7.6], [-7.92, -1.52, 8.85], [-7.92, 4.58, 9.13], [-5.28, 6.11, 10.68], [-7.92, -1.52, 11.88], [-7.92, 4.57, 12.86], [-5.28, 6.1, 13.94], [-7.91, -1.5, 15.04], [-7.93, 4.57, 16.21], [-5.33, 6.07, 17.23], [-8.11, -1.74, 18.18], [-7.61, 4.5, 19.5], [-10.56, -3.04, 7.6], [-13.2, -1.52, 8.85], [-13.2, -4.57, 9.13], [-10.56, -3.04, 10.68], [-13.2, -1.52, 11.88], [0.0, 0.0, 12.86], [-10.56, -3.05, 13.94], [-0.02, 3.07, 15.04], [-0.01, 9.15, 16.2], [-10.58, -3.09, 17.05], [-13.05, -1.71, 18.18], [-0.32, -0.06, 19.49], [-13.2, 1.53, 7.6], [-2.64, 7.63, 8.85], [-2.64, 4.58, 9.13], [-13.2, 1.53, 10.68], [-2.64, 7.63, 11.88], [-2.64, 4.57, 12.86], [0.0, 6.1, 13.94], [-2.64, 7.63, 15.08], [-2.66, 4.58, 16.25], [0.01, 6.11, 17.29], [-2.89, 7.57, 18.29], [-2.27, 4.51, 19.52], [-10.64, 4.43, 31.03], [-8.44, -2.43, 30.05], [-8.44, 4.43, 28.53], [-10.64, -2.43, 27.69], [-8.48, 4.42, 25.06], [-10.64, -2.25, 24.46], [-10.59, 5.6, 19.65], [-12.75, -2.31, 21.97], [-10.64, -0.14, 31.03], [-8.44, 2.15, 30.05], [-8.44, -0.14, 28.53], [-10.64, 2.14, 27.69], [-8.35, -0.11, 25.15], [-10.64, 2.02, 24.39], [-10.63, -0.1, 22.58], [-12.8, 2.02, 21.8], [-1.84, -0.14, 31.03], [-12.85, -2.43, 30.05], [-12.84, 4.43, 28.53], [-1.84, 2.14, 27.69], [-12.81, 4.42, 25.04], [-1.82, 2.13, 24.26], [-1.56, -0.2, 22.32], [-3.9, 2.06, 21.82], [-1.84, 4.43, 31.03], [-12.85, 2.15, 30.05], [-12.84, -0.14, 28.53], [-1.84, 6.72, 27.69], [-12.93, -0.1, 25.16], [-1.84, 6.73, 24.17], [-1.91, 4.45, 22.47], [-4.15, 6.63, 21.81], [-6.24, -0.14, 31.03], [-4.04, 2.15, 30.05], [-4.04, -0.14, 28.53], [-6.24, 2.14, 27.69], [-3.97, -0.16, 25.05], [-6.24, 2.15, 24.18], [-6.16, -0.13, 22.46], [-8.48, 2.03, 21.83], [-6.24, 4.43, 31.03], [-4.04, 6.72, 30.05], [-4.04, 4.43, 28.53], [-6.24, 6.72, 27.69], [-4.11, 4.41, 25.05], [-6.25, 6.7, 24.25], [-6.5, 4.37, 22.36], [-8.52, -2.33, 21.96]], "largest_force_eV_per_A": 0.077}, "notes_on_the_results": {"warnings": ["The joined cell has rearranged, moving an atom of Pd in BaPd by 3.2 Å, and another search could end elsewhere.", "The crystals have begun to react or mix, and the values include that. These atoms have lost at least half of their shortest bonds to their own crystal, and are bonded to the other: 1 Pd of BaPd (from Pd to Mg)."]}, "run_times": ["structure search with the learned potential PET-MAD and D3 (108 atoms): 140 s on 16 vCPUs (AMD EPYC).", "r²SCAN+rVV10 relaxation of a slab in our DFT code, 4 runs (60 to 108 atoms): 65 to 561 s each on 16 vCPUs (AMD EPYC, Intel Xeon).", "r²SCAN+rVV10 single point of a slab in our DFT code, 4 runs (60 to 108 atoms): 84 to 357 s each on 16 vCPUs (AMD EPYC, Intel Xeon).", "r²SCAN+rVV10 relaxation of a slab in our DFT code, 3 runs (48 to 108 atoms): 100 to 1,078 s each on 16 vCPUs (AMD EPYC, Intel Xeon).", "r²SCAN+rVV10 single point of a slab in our DFT code, 3 runs (48 to 108 atoms): 231 to 2,065 s each on 16 vCPUs (AMD EPYC)."]}